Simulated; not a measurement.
{"formula": "Ca7H12I2", "space_group": "P-6", "property": "relaxed structure and formation energy", "method": {"name": "r²SCAN", "program": "dft", "known_error": "On compounds other than oxides and halides in our tests, it missed measured formation enthalpies by 0.06 eV per atom and volumes by 1.6% on average. Its competing phases and elements may have used any of our builds. Put on one zero, their energies agreed within 0.13 meV per atom in nine of ten, but about one magnetic run in fifty ended in another state."}, "notes": ["A learned potential took the relaxation's first steps, and DFT finished it. No distortion of lower symmetry was looked for, except any that an order of spins or orbitals brings, so the crystal may be unstable against one.", "The values with spin–orbit coupling rest on a further run, with no atom moved. All the others leave it out.", "The hull is built from a list of measured and predicted phases of these elements, in the same method. Most of those were relaxed by a learned potential and then loosely by DFT, which in a few left the potential's cell as it was.", "The formation energy leaves out zero-point energy, which matters with so much hydrogen.", "A label such as Ca1 counts that element's sites, in the structure's order.", "The formation energy is relative to fcc Ca, H₂ molecules and solid I₂.", "Our list of phases has no other structure of this formula, so none was compared.", "The gap in r²SCAN is typically 20 to 30% too narrow, by our tests."], "structure": {"cell": {"a": 9.623, "c": 3.83}, "sites": [["Ca", "1a", 0, 0, 0], ["Ca", "3j", 0.3982, 0.0837, 0], ["Ca", "3k", 0.0947, 0.7171, 0.5], ["H", "3j", 0.1206, 0.2682, 0], ["H", "3j", 0.4178, 0.3598, 0], ["H", "3k", 0.0481, 0.4347, 0.5], ["H", "3k", 0.2079, 0.1056, 0.5], ["I", "1c", "1/3", "2/3", 0], ["I", "1f", "2/3", "1/3", 0.5]], "relaxed_in": "r²SCAN", "before_relaxation": {"source": "a guess, made by putting other elements into another crystal's structure, and relaxing or resizing it with learned potentials", "space_group": "P-6", "cell": {"a": 9.676, "c": 3.813}, "sites": [["Ca", "1a", 0, 0, 0], ["Ca", "3j", 0.3964, 0.0846, 0], ["Ca", "3k", 0.0945, 0.7175, 0.5], ["H", "3j", 0.1205, 0.2668, 0], ["H", "3j", 0.4159, 0.3594, 0], ["H", "3k", 0.0467, 0.4329, 0.5], ["H", "3k", 0.2058, 0.1042, 0.5], ["I", "1c", "1/3", "2/3", 0], ["I", "1f", "2/3", "1/3", 0.5]]}}, "values": {"formation_energy_eV_per_atom": -0.802, "energy_above_hull_meV_per_atom": 47, "cohesive_energy_eV_per_atom": 2.95, "band_gap_eV": 3.68, "gap_is_direct": false, "least_direct_gap_eV": 3.97, "density_g_per_cm3": 2.95, "volume_Å3_per_atom": 14.63, "magnetic_order": "none", "formation_energy_with_spin_orbit_eV_per_atom": -0.8, "band_gap_with_spin_orbit_eV": 3.64, "least_direct_gap_with_spin_orbit_eV": 3.94, "dimensions_of_bonding": 3, "is_polar": false, "nearest_neighbours_Å": {"Ca–H": 2.22, "Ca–I": 3.15, "H–I": 3.17}, "neighbours": {"Ca1": "9 H (3 at 2.24 and 6 at 2.58 Å)", "Ca2": "7 H at 2.22 to 2.73 Å and 2 I at 3.15 Å (I–Ca–I 75°) [1 more I at 3.74 Å]", "Ca3": "7 H at 2.34 to 2.58 Å and 2 I at 3.21 Å (I–Ca–I 73°) [1 more I at 3.92 Å]", "H1": "4 Ca (1 at 2.22, 1 at 2.24 and 2 at 2.36 Å)", "H2": "4 Ca (2 at 2.37, 1 at 2.46 and 1 at 2.57 Å)", "H3": "4 Ca (2 at 2.27, 1 at 2.52 and 1 at 2.58 Å)", "H4": "5 Ca (1 at 2.34, 2 at 2.58 and 2 at 2.73 Å)", "I1": "6 H at 3.17 Å and 6 Ca at 3.21 Å", "I2": "6 Ca at 3.15 Å"}, "shortest_distances_of_other_pairs_Å": {"Ca–Ca": 3.5}, "lowest_mixture_of_other_formulas": [{"formula": "CaH2", "space_group": "Pnma", "share_of_atoms": 0.714, "formation_energy_eV_per_atom": -0.673, "structure_is_from": "the Materials Project"}, {"formula": "CaHI", "space_group": "P4/nmm", "share_of_atoms": 0.286, "formation_energy_eV_per_atom": -1.29, "structure_is_from": "the Materials Project"}], "energy_above_that_mixture_meV_per_atom": 47}, "notes_on_the_results": {"notes": ["Through its 9 H, Ca1 shares faces with 5 Ca, edges with 6 Ca, and corners with 6 Ca. Through its 7 H and 2 I, Ca2 shares faces with 5 Ca, edges with 6 Ca, and corners with 6 Ca. Through its 7 H and 2 I, Ca3 shares faces with 4 Ca, edges with 8 Ca, and corners with 4 Ca.", "The relaxed crystal is itself among the listed phases, one built by analogy with a form of Ca₇H₁₂Cl₂.", "No moments survive from a start with parallel spins.", "The band gap is indirect, from M to H. The least direct gap lies at M."]}, "run_times": {"relaxation_and_ground_state": ["The learned potential PET-MAD, first guess at the structure, which DFT may not use (21 atoms): 11 s on 4 vCPUs (AMD EPYC).", "r²SCAN single point, 3 runs (21 atoms): from 10 s (20 k-points) to 30 s (54 k-points, spin-polarised) on 4 vCPUs (Intel Xeon), summing to 69 s.", "r²SCAN relaxation (21 atoms, 54 k-points, 5 steps): 19 s on 16 vCPUs (Intel Xeon).", "r²SCAN single point with band energies, 3 runs (21 atoms, 54 k-points): from 14 s (bands at 28 k-points) to 25 s (bands at 48 k-points) on 16 vCPUs (Intel Xeon), summing to 55 s.", "r²SCAN+SOC single point with band energies (21 atoms, 20 k-points, bands at 10 k-points): 15 s on 16 vCPUs (Intel Xeon).", "Together these used 29 vCPU-minutes."]}}